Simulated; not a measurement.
{"formula": "MoSe2", "space_group": "R3m", "property": "point defect", "of": {"defect": "interstitial Mo"}, "method": {"name": "r²SCAN+rVV10 supercell at one k-point, searched from several starting structures in PBEsol, corrected for its size, and set against HSE06's band edges", "program": "VASP 6.6.1, with our DFT code for the band edges and the permittivity, our DFT code for the search for higher spins, and pydefect 0.10.1 for the correction", "known_error": "This sort of defect wasn't checked systematically, but donors' levels deeper than 0.1 eV were 0.4 eV from measured ones on average, and anion vacancies' 0.6 eV; formation energies were 0.5 eV off for Schottky and Frenkel pairs, nearly all in halides, and a like calculation of neutral oxygen vacancies was 0.8 eV off."}, "notes": ["Charges from +4 to −4 were calculated, in a supercell of 48 atoms whose images lie 10.1 Å apart. There, at one mean-value k-point, away from Γ, VASP relaxed 28 defect structures with PBEsol, and then, with r²SCAN+rVV10, the best at each charge that the defect held. A relaxation stops, often at its first step in the second functional, once it is predicted to gain under 4 meV more in the first or 8 meV in the second, and that gain is counted. One that runs out of steps may have up to 50 meV left. The size correction (after Kumagai and Oba) uses a static permittivity of 6.9 to 16.4 by axis."], "caution": "Some of these results are doubtful; see the notes after them.", "values": {"host_band_gap_eV": 1.41, "stable_charges": null, "transition_levels": [{"charges": "+3/+2", "above_valence_band_eV": 0.03, "below_conduction_band_eV": 1.38}, {"charges": "+2/+1", "above_valence_band_eV": 0.38, "below_conduction_band_eV": 1.03}, {"charges": "+1/0", "above_valence_band_eV": 0.93, "below_conduction_band_eV": 0.48}], "formation_energy_with_fermi_level_at_valence_band_top_eV": {"+4": 3.27, "+3": 2.42, "+2": 2.45, "+1": 2.83, "0": 3.76, "-1": 5.21}, "formation_energy_with_fermi_level_in_mid_gap_eV": 3.54, "growth_for_these_energies": {"favours_the_defect": "most", "chemical_potentials_from_elements_at_0_K_eV": {"Mo": 0.0}, "in_equilibrium_with": ["elemental Mo"]}, "opposite_growth": {"chemical_potentials_from_elements_at_0_K_eV": {"Mo": -2.26}, "in_equilibrium_with": ["elemental Se"], "adds_to_formation_energy_eV": 2.26}, "unpaired_electrons": {"+3": 3, "+2": null, "+1": 1, "0": null}, "capture_of_a_carrier": {"charge_before": 0, "captures": "hole", "zero_phonon_line_eV": 0.93, "relaxation_energy_eV": 0.13, "mean_phonon_energy_meV": 20, "huang_rhys_factor": null, "classical_barrier_to_nonradiative_capture_eV": null, "emission_peak_if_radiative_eV": 0.79, "emission_width_at_300_K_eV": 0.2}}, "structure": {"cell": {"a": 3.308, "c": 19.602}, "sites": [["Mo", "3a", 0, 0, 0], ["Se", "3a", 0, 0, 0.2489], ["Se", "3a", 0, 0, 0.4178]], "relaxed_in": "r²SCAN+rVV10", "starting_structure": "a calculated one from the Open Quantum Materials Database"}, "ground_state": {"method": "r²SCAN+rVV10", "program": "our DFT code", "energy_above_hull_meV_per_atom": 0, "magnetic_order": "none"}, "notes_on_the_results": {"notes": ["Aligned by the mean electrostatic potential, HSE06's valence-band top lies 0.22 eV below r²SCAN+rVV10's, and its conduction-band bottom 0.20 eV above r²SCAN+rVV10's, whose gap is 0.99 eV with the supercell's settings. Unless it is said below, a deep level stays put while those edges move, so its depth changes by that edge's shift.", "It isn't known whether the defect can turn negative.", "At a charge of +3, with three unpaired electrons and 77% of the atoms' spin on one Mo, it has 6 Se at 2.52 to 2.59 Å. At a charge of +2, with two unpaired electrons and 76% of the atoms' spin on one Mo, it has 6 Se at 2.48 to 2.59 Å. At a charge of +1, with one unpaired electron and 64% of the atoms' spin on one Mo, it has 6 Se at 2.46 to 2.60 Å. At a charge of 0, it has 6 Se at 2.44 to 2.64 Å and 1 Mo at 2.96 Å.", "Where a closed shell's last filled and first empty orbitals lay close in energy and were at least partly localised, our DFT code relaxed it in r²SCAN+rVV10 both without spin and as a triplet. For the charge of +2, where they lay 0.62 eV apart, the triplet was then relaxed in VASP too, and there it lies 0.07 eV lower than the closed shell, and so takes its place. So the spin at +2 is unsure in r²SCAN+rVV10. The same test on that triplet gave a quintet, which lies 0.39 eV higher than the triplet once the spread carriers have moved with the band edges (0.19 eV higher before). For the charge of 0, where they lay 0.42 eV apart, the triplet lies 0.30 eV higher than the closed shell once the spread carriers have moved with the band edges (0.10 eV higher before). So the spin at 0 is unsure in r²SCAN+rVV10. For the charge of −2, where they lay 0.16 eV apart, the triplet was then relaxed in VASP too, and there it lies 0.04 eV lower than the closed shell, and so takes its place. So the spin at −2 is unsure in r²SCAN+rVV10. The same test on that triplet gave a quintet, which puts an electron into the conduction band, and so isn't counted as a state of the defect; its total energy is 0.25 eV higher than the triplet's. No state with opposed spins and no net moment was sought.", "At a charge of 0 the defect can capture a hole from the valence-band top, which frees 0.93 eV. The atoms then move, by 2.1 amu^½ Å in mass-weighted distance, and give 0.13 eV to phonons, so the emission peaks at 0.79 eV. By the forces that set off that motion, the phonons' mean energy is 20 meV. That makes the band 0.12 eV wide at half its height in the cold, and 0.20 eV at 300 K. The classical barrier to capture and the Huang–Rhys factor are too sensitive to the small forces that were left on the initial structure to be given. Any error in HSE06's gap passes into these energies. Stiff modes rule the phonons' mean energy, so a Huang–Rhys factor made from it would be a lower bound. In our tests in GaN, this method's emission peaks were 0.15 to 0.9 eV too low.", "Where Mo has a partly filled d or f shell, its levels are less sure, since r²SCAN misplaces such a shell. That near the valence-band top, and at so high a charge, (+3/+2) may not lie in the gap at all, given the error of the correction for the cell's size.", "This method gives each carrier all of its band edge's move from r²SCAN to HSE06, or none of it, though a carrier may really take a part. Carriers that several atoms near the defect share are given none, which may leave the calculated state too low at a charge of +4. Carriers in a wide orbital are given all of it, which raises the calculated state by 0.2 eV at a charge of −1, 0.4 eV at −2 and 0.6 eV at −3, and may be too much. So the energy at a charge of −2 or −3 turns on that, and isn't settled. That leaves the list of stable charges unsettled.", "These numbers aren't settled, and are only for information. The charges that came out stable are +3, +2, +1 and 0. With the Fermi level at the valence-band top, the formation energy came out at 6.89 eV at a charge of −2 and 8.86 eV at −3.", "With the Fermi level at the valence-band top, the formation energy is 11.09 eV at a charge of −4. By these runs that charge is never stable, and in a larger cell the defect may not keep it.", "At a charge of +4 and −1, where it isn't stable, the last carriers may be the band's own, which only so small a cell holds near the defect. The size correction reaches 3.1 eV, so the energy at a charge of +4 and +3 is less sure. The level (+3/+2) lies inside r²SCAN's own valence band, and would leave the gap if it moved with that edge to HSE06's. Each charge's spin was chosen in PBEsol, unless a triplet was run as above, and at a k-point that splits degenerate levels, so a higher one may be the true one. Only its likeliest places were calculated, so a lower one may have been missed. Only the nearest neighbours are listed, so longer bonds may be left out.", "The remaining notes are on the crystal's structure and ground state.", "At its size, the gap in r²SCAN+rVV10 is typically 20 to 40% too narrow, by our tests, and can be under half the real one."]}, "run_times": {"this_property": ["Our DFT code, r²SCAN single point, 2 runs (3 atoms): 2 s (196 k-points) and 3 s (722 k-points) on 4 vCPUs (AMD EPYC).", "Our DFT code, r²SCAN single point with band energies, 4 runs (3 atoms): from 3 s (196 k-points, bands at 19 k-points) to 4 s (432 k-points, bands at 4 k-points) on 4 vCPUs (AMD EPYC), summing to 14 s.", "Our DFT code, HSE06 single point with band energies (3 atoms, 256 k-points, bands at 4 k-points): 20 s on 16 vCPUs (AMD EPYC).", "Our DFT code, r²SCAN DFPT Γ-point phonons, permittivity and Born charges with their ground state (3 atoms, 256 k-points, 256-point k-mesh for the density and further k-points of its own for the field's response): 13 s on 4 vCPUs (AMD EPYC).", "pydefect, finite-size charge corrections, 40 runs: 2 to 4 s each on 4 vCPUs (AMD EPYC), summing to 1.7 min.", "Our DFT code, r²SCAN+rVV10 relaxation of a supercell's atoms, to compare its spins, 10 runs (49 atoms, 1 k-point): from 62 s (1 step) to 9.8 min (spin-polarised, 3 steps) on 4 vCPUs (Intel Xeon), summing to 43 min.", "Its runs, timed or not, include those on the perfect crystal, and any on an element, but not those behind its hull of competing phases."]}}